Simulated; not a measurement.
{"formula": "CoSeO4·H2O", "space_group": "C2/c", "property": "lattice thermal conductivity", "of": {"temperature_K": 600}, "method": {"name": "the phonons' Boltzmann equation with three-phonon, four-phonon and isotope scattering but none by spins, and wave-like tunnelling between branches, on forces from r²SCAN+U", "program": "The DFT code, phono3py 4.13 and FourPhonon 1.3, with our own scripts for the force constants", "known_error": "In our tests near 300 K, some in PBEsol, crystals that were too anharmonic for this method or had imaginary modes came out at 0.3 to 4 times the measured value."}, "notes": ["The crystal is taken as perfectly ordered, and any mixing of its elements on one kind of site, as in a solid solution, would usually lower the conductivity, and greatly if their masses differ widely.", "The forces are those of the antiferromagnetic state that was calculated, at 0 K. Heat that the spins carry is left out, and so is their scattering of phonons. That scattering would lower the lattice's part, above all where the spins are disordered. In our test at 300 K, MnF₂, MnO and MnTe, and NiO and Fe₂O₃ with a U, came out at 0.7 to 1.4 times their measured conductivities, but Cr₂O₃ at 3.4 times.", "An element's sites are numbered in the order in which the structure lists them.", "Wavevectors q are in the reciprocal axes of the conventional cell.", "The remaining notes are on the crystal's structure and ground state.", "In our tests on oxides, the gap in r²SCAN with a U missed measured ones by 0.5 eV on average, and was about as often too wide as too narrow.", "r²SCAN+U can choose the wrong magnetic order, or give one to a crystal that really has none."], "caution": "Some of these results are doubtful; see the notes after them.", "values": {"conductivity_W_per_m_K": null}, "structure": {"cell": {"a": 7.064, "b": 8.055, "c": 7.563, "beta": 116.59}, "sites": [["Co", "4c", 0.25, 0.25, 0], ["H", "8f", 0.0792, 0.0473, 0.7013], ["Se", "4e", 0, 0.4133, 0.25], ["O", "4e", 0, 0.8801, 0.25], ["O", "8f", 0.0108, 0.2977, 0.0765], ["O", "8f", 0.2154, 0.4691, 0.8482]], "relaxed_in": "r²SCAN+U (U = 2.3 eV on Co)", "starting_structure": "a calculated one from the Materials Project"}, "ground_state": {"method": "r²SCAN+U", "program": "dft", "energy_above_hull_meV_per_atom": 0, "magnetic_order": "antiferromagnetic"}, "notes_on_the_results": {"notes": ["The conductivity isn't settled, since the calculation gives its phonons a mean width of 13.7% of their frequencies, which is too wide for the method, whose limit is 8%. That width may be the method's error, since the crystal has stiff bonds, with phonons up to 3391 cm⁻¹, and where such bonds swing, as in a molecular ion, this method can overstate four-phonon scattering. Without four-phonon scattering, whose calculated rates are unsure once they are so high, the mean width would be 4.5%. The fitted force constants give no imaginary phonon.", "The solution itself came to 1.62 W/(m K), as a mean over directions. That and the figures below may be far off, and count as no values. In our tests, crystals that were too anharmonic mostly came out at 0.4 to 0.9 times their measured conductivities, but CuI at 4 times. The force constants were fitted to the forces in 40 randomly displaced supercells, with Born charges found by perturbation theory with PBEsol+U, on the crystal as relaxed in that, with a U of 3.32 eV on Co.", "By direction, the solution came to 2.05 W/(m K) along a, 1.59 along b and 1.75 along c, and its principal values are 0.99, 1.59 and 2.26. The lowest lies 24° from the normal to a and b.", "The heat capacity is 3.12 MJ/(m³ K). In displacements as large as classical thermal motion's, the cubic forces are 24% of the harmonic ones. The strongest bonds set that figure, which says little of a loosely held atom. Over all the modes, most of which carry little heat, the phonons' widths are on average 13.7% of their frequencies, and would be 4.5% without four-phonon scattering. Four-phonon collisions make 46% of the scattering of those that carry the heat.", "Half of the heat is carried by phonons below 62 cm⁻¹, and nine tenths below 250, in a spectrum that reaches 3391 and whose widest gap runs from 1614 to 3311. Half is carried by free paths of over 3.3 nm, in modes that hold 1.3% of the heat capacity. Half is carried by phonons that are faster than 2.3 km/s, and half by those that live longer than 1.5 ps. These medians follow whichever modes still carry the heat, so more scattering can raise them. Those figures are of the mean over directions. In the worst one, half of the heat is carried by modes that hold 0.50% of the heat capacity, and the carriers' velocities have a median component that way of 1.6 km/s, and their lifetimes a median of 2.1 ps. In the best, those are 1.2%, 1.8 km/s and 1.1 ps.", "By frequency, in steps of 50 cm⁻¹ from zero, the shares of the heat are 40, 30, 11, 5, 4, 3, 1, 0 and 2%, with 3% above 450. By branch, counted from the lowest at each wavevector, the first 6 carry 27, 28, 10, 6, 3 and 3%, and the other 48 together 24%.", "These are the 8 modes with the largest shares of the heat on this mesh of 350 wavevectors, each with its number of equivalent wavevectors, its frequency, speed and lifetime, and their joint share: branch 2 at q = (1/7, 0, 0), ×2, 23 cm⁻¹, 3.0 km/s, 13 ps, 3.0%; branch 2 at q = (0, 1/5, 0), ×2, 23 cm⁻¹, 2.8 km/s, 12 ps, 2.9%; branch 2 at q = (1/7, 1/5, 0), ×4, 33 cm⁻¹, 3.2 km/s, 5.3 ps, 2.7%; branch 3 at q = (0, 0, 1/5), ×2, 43 cm⁻¹, 4.4 km/s, 4.1 ps, 2.6%; branch 1 at q = (1/7, 1/5, 0), ×4, 25 cm⁻¹, 2.3 km/s, 8.9 ps, 2.5%; branch 2 at q = (0, 0, 1/5), ×2, 29 cm⁻¹, 2.8 km/s, 8.1 ps, 2.1%; branch 2 at q = (0, 1/5, 1/5), ×4, 37 cm⁻¹, 3.5 km/s, 3.1 ps, 2.0%; branch 2 at q = (1/7, 0, −1/5), ×2, 27 cm⁻¹, 2.9 km/s, 7.0 ps, 1.9%. The modes nearest Γ also stand for the longer waves that the mesh misses, so their shares, and those of the lowest frequencies, depend on the mesh. The four-phonon rates are sampled at random, so the lifetime and share of a mode that is scattered mostly that way can be far off.", "It would be 73% higher without four-phonon scattering, the same with one isotope of each element, and the same by relaxation times, which treat every collision as resisting the flow. Tunnelling between modes gives 54% of it, or 0.88 W/(m K), which is left out of the shares of the heat above. Our own correction for the longest sound waves, which phono3py's mesh samples poorly, gives 6% of the conductivity. In grains of 100 nm, whose walls scatter every phonon, it is 1.56 W/(m K), or 96% as much. That includes 0.88 W/(m K) of tunnelling, which was calculated again with the walls' scattering added to the modes' widths. Of the heat in those grains, tunnelling aside, half is carried below 67 cm⁻¹ and nine tenths below 263, and the lowest three branches carry 62%. With tunnelling, the conductivity within such a grain is 1.99 W/(m K) along a, 1.53 along b and 1.69 along c. Tunnelling isn't calculated again for the mean values without four-phonon scattering and with one isotope of each element, but is held at 0.88 W/(m K).", "By the fitted force constants, the lowest optical mode at Γ is 47 cm⁻¹, with 81% of its kinetic energy on O (60% on O2 and 18% on O3) and 18% on Se; and the lowest mode of the waves that double the cell, at q = (0, 0, 1/2), is 48 cm⁻¹, with 46% of its kinetic energy on O (29% on O2 and 14% on O3), 39% on Se and 15% on Co. A mode can be low because its atoms are heavy, so these shares needn't show which atom is held most loosely.", "At 600 K its phonons are strongly damped. Heat then also shifts their frequencies, which is left out, and can change the value by a third or more. The widths and the four-phonon share may be too high, and the conductivity too low, since the crystal has stiff bonds, with phonons up to 3391 cm⁻¹, and where such bonds swing, as in a molecular ion, this method can overstate four-phonon scattering. Hydrogen's zero-point motion is large, and its effect on the force constants is left out. In our test, r²SCAN gave LiH 1.5 times its measured conductivity, and NaH 3 times a pressed pellet's.", "A separate calculation of its harmonic spectrum, by frozen waves, found no imaginary mode at its own wavevectors."]}, "run_times": {"this_property": ["Drawing of randomly displaced supercells: 4 s on 4 vCPUs (AMD EPYC).", "r²SCAN+U single point, 44 runs (spin-polarised): from 40 s (108 atoms, 4 k-points) to 4.4 min (180 atoms, 4 k-points) on 16 vCPUs (AMD EPYC), summing to 76 min.", "PBEsol+U single point, 2 runs (36 atoms, 24 k-points, spin-polarised): 24 to 36 s each on 4 vCPUs (AMD EPYC).", "PBEsol+U single point (36 atoms, 120 k-points, spin-polarised): 21 s on 16 vCPUs (AMD EPYC).", "PBEsol+U search for the lowest filling of the orbitals (36 atoms, 8 k-points, spin-polarised, light settings): 2.6 min on 4 vCPUs (AMD EPYC).", "PBEsol+U relaxation (36 atoms, 24 k-points, spin-polarised, 7 steps): 16 s on 16 vCPUs (AMD EPYC).", "PBEsol+U single point with band energies, 3 runs (36 atoms, 120 k-points, spin-polarised): from 26 s (bands at 11 k-points) to 36 s (bands at 77 k-points) on 16 vCPUs (AMD EPYC), summing to 91 s.", "PBEsol+U DFPT permittivity and Born charges with their ground state (36 atoms, 48 k-points, further k-points of its own for the field's response, spin-polarised): 3.0 min on 16 vCPUs (AMD EPYC).", "phono3py and FourPhonon, phonon Boltzmann transport with three-phonon scattering and randomly sampled four-phonon processes, after a fit of force constants to given forces (18 atoms, 350 three-phonon q-points): 5.0 min on 16 vCPUs (AMD EPYC).", "Together these used 23 vCPU-hours."]}}